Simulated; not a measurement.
{"formula": "La4Pt3Cu", "space_group": "Pm", "property": "relaxed structure and formation energy", "method": {"name": "r²SCAN", "program": "our DFT code", "known_error": "On alloys and other crystals with few anions or none in our tests, it missed measured formation enthalpies by 0.05 eV per atom and volumes by 1.5% on average. Its competing phases and elements may have used any of our builds. Put on one zero, their energies agreed within 0.13 meV per atom in nine of ten, but about one magnetic run in fifty ended in another state."}, "notes": ["A learned potential took the relaxation's first steps, and DFT finished it. No distortion of lower symmetry was looked for, except any that an order of spins or orbitals brings, so the crystal may be unstable against one.", "The values with spin–orbit coupling rest on a further run, with no atom moved. All the others leave it out. In our tests on six compounds, our DFT code and VASP differed by 0.01 eV per atom on average in the coupling's effect on the formation energy.", "The hull is built from a list of measured and predicted phases of these elements, in the same method. Most of those were relaxed by a learned potential and then loosely by DFT, which in a few left the potential's cell as it was.", "In our tests the cohesive energies of 22 transition metals missed by 0.4 eV per atom on average, and a compound carries its elements' errors in proportion.", "The states at the Fermi level are averaged over about 0.1 eV.", "A label such as La1 counts that element's sites, in the structure's order.", "The formation energy is relative to double hcp La, fcc Pt and fcc Cu."], "values": {"formation_energy_eV_per_atom": -1.003, "energy_above_hull_meV_per_atom": 3, "cohesive_energy_eV_per_atom": 5.59, "band_gap_eV": 0.0, "states_at_fermi_level_per_eV_per_atom": 0.82, "unenhanced_sommerfeld_coefficient_mJ_per_K2_per_mol_of_atoms": 1.94, "density_g_per_cm3": 9.9, "volume_Å3_per_atom": 25.26, "magnetic_order": "none", "formation_energy_with_spin_orbit_eV_per_atom": -0.98, "band_gap_with_spin_orbit_eV": 0.0, "states_at_fermi_level_with_spin_orbit_per_eV_per_atom": 0.78, "dimensions_of_bonding": 3, "is_polar": true, "nearest_neighbours_Å": {"Pt–Cu": 2.77, "La–Pt": 2.97}, "neighbours": {"La1": "5 Pt at 2.97 to 3.14 Å, 2 Cu at 3.17 Å and 7 La at 3.83 to 3.96 Å", "La2": "5 Pt at 3.03 to 3.22 Å, 2 Cu at 3.20 Å and 8 La at 3.77 to 4.10 Å", "La3": "5 Pt (2 at 3.04, 2 at 3.19 and 1 at 3.28 Å), 2 Cu at 3.06 and 3.18 Å and 8 La at 3.83 to 4.04 Å", "La4": "6 Pt at 2.97 to 3.16 Å, 1 Cu at 3.09 Å and 8 La at 3.77 to 4.04 Å", "Pt1 and Pt3": "7 La at 2.97 to 3.28 Å and 2 Pt at 3.09 Å", "Pt2": "2 Cu at 2.77 Å (113° apart) and 7 La at 3.09 to 3.19 Å", "Cu": "2 Pt at 2.77 Å (113° apart) and 7 La at 3.06 to 3.20 Å"}, "lowest_mixture_of_other_formulas": [{"formula": "La4Pt3", "space_group": "R-3c", "share_of_atoms": 0.438, "formation_energy_eV_per_atom": -1.126, "structure_is_from": "Alexandria"}, {"formula": "LaPt", "space_group": "Cmcm", "share_of_atoms": 0.375, "formation_energy_eV_per_atom": -1.273, "structure_is_from": "the Materials Project"}, {"formula": "LaCu2", "space_group": "P6/mmm", "share_of_atoms": 0.188, "formation_energy_eV_per_atom": -0.195, "structure_is_from": "the Materials Project"}], "energy_above_that_mixture_meV_per_atom": 3}, "structure": {"cell": {"a": 5.794, "b": 4.615, "c": 7.559, "beta": 90.7}, "sites": [["La", "1a", 0, 0, 0], ["La", "1a", 0.2241, 0, 0.4879], ["La", "1b", 0.4957, 0.5, 0.8669], ["La", "1b", 0.709, 0.5, 0.3596], ["Pt", "1a", 0.5174, 0, 0.1283], ["Pt", "1a", 0.7325, 0, 0.6417], ["Pt", "1b", 0.1897, 0.5, 0.2286], ["Cu", "1b", 0.982, 0.5, 0.7131]], "relaxed_in": "r²SCAN", "before_relaxation": {"source": "a guess, made by putting other elements into another crystal's structure, and relaxing or resizing it with learned potentials", "space_group": "Pm", "cell": {"a": 5.779, "b": 4.53, "c": 7.63, "beta": 90.62}, "sites": [["La", "1a", 0, 0, 0], ["La", "1a", 0.2196, 0, 0.4904], ["La", "1b", 0.4982, 0.5, 0.8696], ["La", "1b", 0.7052, 0.5, 0.3632], ["Pt", "1a", 0.5133, 0, 0.1352], ["Pt", "1a", 0.7269, 0, 0.646], ["Pt", "1b", 0.1888, 0.5, 0.2277], ["Cu", "1b", 0.9824, 0.5, 0.7119]]}}, "notes_on_the_results": {"notes": ["Another structure of this formula, one from Alexandria in space group Pmm2, lies 6 meV per atom above the crystal.", "The relaxed crystal is itself among the listed phases, one built by analogy with a form of Tb₄Pt₃Cu.", "No lower state came from starting with parallel or opposed spins."]}, "run_times": {"relaxation_and_ground_state": ["The learned potential PET-MAD, first guess at the structure, which DFT may not use (8 atoms): 11 s on 4 vCPUs (AMD EPYC).", "Our DFT code, r²SCAN single point, 21 runs (8 atoms): from 18 s (168 k-points, light settings) to 47 s (168 k-points, spin-polarised, light settings) on 4 vCPUs (AMD EPYC), summing to 13 min.", "Our DFT code, r²SCAN single point (8 atoms, 480 k-points): 13 s on 16 vCPUs (AMD EPYC).", "Our DFT code, r²SCAN relaxation (8 atoms, 200 k-points, 5 steps): 20 s on 16 vCPUs (AMD EPYC).", "Our DFT code, r²SCAN single point with band energies (8 atoms, 240 k-points, bands at 276 k-points): 14 s on 16 vCPUs (AMD EPYC).", "Our DFT code, r²SCAN single point with density of states (8 atoms, 96 k-points, 768-point k-mesh for the density of states): 9 s on 16 vCPUs (AMD EPYC).", "Our DFT code, r²SCAN+SOC single point with density of states (8 atoms, 96 k-points, 768-point k-mesh for the density of states): 62 s on 16 vCPUs (AMD EPYC).", "Together these used 86 vCPU-minutes."]}}